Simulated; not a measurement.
{"formula": "CuFe2InSe4", "space_group": "I-42m", "property": "relaxed structure and formation energy", "method": {"name": "r²SCAN", "program": "dft", "known_error": "On compounds other than oxides and halides in our tests, it missed measured formation enthalpies by 0.06 eV per atom and volumes by 1.6% on average. Its competing phases and elements may have used any of our builds. Put on one zero, their energies agreed within 0.13 meV per atom in nine of ten, but about one magnetic run in fifty ended in another state."}, "notes": ["A learned potential took the relaxation's first steps, and DFT finished it. No distortion of lower symmetry was looked for, except any that an order of spins or orbitals brings, so the crystal may be unstable against one.", "The hull is built from a list of measured and predicted phases of these elements, in the same method. Most of those were relaxed by a learned potential and then loosely by DFT, which in a few left the potential's cell as it was.", "In our tests the cohesive energies of 22 transition metals missed by 0.4 eV per atom on average, and a compound carries its elements' errors in proportion.", "Our list of phases has no other structure of this formula, so none was compared.", "r²SCAN's large moments can open a gap in a chalcogenide or pnictide of Fe, Co or Ni that is really a metal, as FeSe is, though a real gap may also be over twice as wide.", "r²SCAN can choose the wrong magnetic order, or give one to a crystal that really has none."], "values": {"formation_energy_eV_per_atom": -0.43, "energy_above_hull_meV_per_atom": 55, "cohesive_energy_eV_per_atom": 3.65, "band_gap_eV": 0.19, "gap_is_direct": false, "least_direct_gap_eV": 0.45, "density_g_per_cm3": 5.36, "volume_Å3_per_atom": 23.47, "magnetic_order": "antiferromagnetic", "kind_of_order_is_decided_in_this_method": true, "net_moment_μB_per_formula_unit": 0.0, "dimensions_of_bonding": 3, "is_polar": false, "nearest_neighbours_Å": {"Cu–Se": 2.41, "Fe–Se": 2.45, "In–Se": 2.61}, "neighbours": {"Cu": "4 Se at 2.41 Å [CuSe₄ tetrahedron, angles 103 to 113°]", "Fe": "4 Se at 2.45 Å [FeSe₄ tetrahedron]", "In": "4 Se at 2.61 Å [InSe₄ tetrahedron]", "Se": "1 Cu at 2.41 Å, 2 Fe at 2.45 Å and 1 In at 2.61 Å"}, "lowest_mixture_of_other_formulas": [{"formula": "FeSe", "space_group": "P4/nmm", "share_of_atoms": 0.5, "formation_energy_eV_per_atom": -0.411, "structure_is_from": "the Materials Project"}, {"formula": "CuInSe2", "space_group": "I-42d", "share_of_atoms": 0.5, "formation_energy_eV_per_atom": -0.559, "structure_is_from": "the Materials Project"}], "energy_above_that_mixture_meV_per_atom": 55}, "structure": {"cell": {"a": 5.681, "c": 11.637}, "sites": [["Cu", "2a", 0, 0, 0], ["Fe", "4d", 0, 0.5, 0.25], ["In", "2b", 0, 0, 0.5], ["Se", "8i", 0.2344, 0.2344, 0.1293]], "relaxed_in": "r²SCAN", "before_relaxation": {"source": "a calculated one from the Materials Project", "space_group": "I-42m", "cell": {"a": 5.765, "c": 11.554}, "sites": [["Cu", "2a", 0, 0, 0], ["Fe", "4d", 0, 0.5, 0.25], ["In", "2b", 0, 0, 0.5], ["Se", "8i", 0.2328, 0.2328, 0.1324]]}}, "notes_on_the_results": {"notes": ["Through its 4 Se, Cu shares corners with 8 Fe and 4 In. Through its 4 Se, Fe shares corners with 4 Cu, 4 Fe (Fe–Se–Fe 110°) and 4 In. Through its 4 Se, In shares corners with 4 Cu and 8 Fe.", "The formation energy is relative to fcc Cu, ferromagnetic bcc Fe, tetragonal In and trigonal Se.", "The relaxed crystal is itself among the listed phases, one from the Materials Project, and the Materials Project or the COD lists a sample in its space group.", "The band gap is indirect, from the zone-boundary point k = (0.5, 0.5, 0) to Γ. The least direct gap lies at Γ. Here k is in the reciprocal axes of the conventional cell."]}, "run_times": {"relaxation_and_ground_state": ["r²SCAN single point (8 atoms, 75 k-points, spin-polarised): 34 s on 4 vCPUs (AMD EPYC).", "r²SCAN relaxation, 2 runs (8 atoms, spin-polarised, 5 steps): 11 s (5×5×5 k-mesh) and 15 s (200 k-points) on 16 vCPUs (AMD EPYC).", "r²SCAN single point, 6 runs (8 atoms): from 12 s (245 k-points, light settings) to 46 s (432 k-points, spin-polarised) on 4 vCPUs, summing to 2.6 min.", "r²SCAN single point, 5 runs (16 atoms, 128 k-points, spin-polarised, light settings): 18 to 40 s each on 16 vCPUs (AMD EPYC), summing to 2.5 min.", "r²SCAN single point with band energies (8 atoms, 200 k-points, bands at 98 k-points, spin-polarised): 28 s on 16 vCPUs (AMD EPYC).", "r²SCAN single point with band energies (8 atoms, 200 k-points, bands at 8 k-points, spin-polarised): 48 s on 4 vCPUs (Intel Xeon).", "Together these used 69 vCPU-minutes."]}}